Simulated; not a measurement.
{"material": "amorphous Si₈₄Ca₁₆ oxynitride with 67% N", "family": "silicate glasses and oxynitrides", "design": {"base": "Si", "second": "Ca", "second_percent": 16, "third": null, "third_percent": 0, "fourth": null, "fourth_percent": 0, "nitrogen": 67}, "nominal_atomic_percent": {"Ca": 6.73, "N": 38.83, "O": 19.12, "Si": 35.32}, "method": "One cell of this glass, which learned potentials quenched from the melt and DFT then relaxed. One cell's values scatter about the glass's. Springs kept the hot anions from pairing. So fast a quench leaves more disorder than a real glass has, and the composition may really crystallise or unmix. VASP then calculated the cells in r²SCAN+rVV10 at one k-point, without spin. A cell counts as relaxed if no force is over 0.15 eV/Å. A learned potential proposes how the ions follow a strain or a field, and directions in which it slides are pinned. That can leave one cell's modulus a fifth too high. The moduli are Voigt's averages, an upper bound. Neighbours are counted within 1.32 times the cation's usual distance to its three nearest anions, and their means are over the cations. The mean bond length averages each kind of bond's median. The formation energy is from the elements' crystals and molecules, whose runs had their own cutoff and k-meshes, with no correction. The electrons' responses are plain r²SCAN's. The spectrum is of independent electrons on a finer mesh, with the empty bands raised by HSE06's shift. Tauc's line is fitted where α is 30,000 to 200,000 per cm, and no gap is given where it ends well below the cells' lowest transitions. The index is at 633 nm, from ε∞ in a finite field, with that spectrum's dispersion.", "check_against_measurements": {"summary": "Against measurements on dense films and bulk glasses of oxides and oxynitrides, this method's mean error, and its root-mean-square error in a change, were: density 1% low and 5% (45 cases); Young's modulus 18% low and 21% (29 cases); index 1% high and 3% (34 cases); dielectric constant κ 3% low and 37% (76 cases); Tauc gap 13% low and 23% (31 cases, and 1 with no value). Over amorphous materials of all sorts, they were 1% high and 2% for 50 bond lengths, and 1% high and 13% for 53 coordination numbers. No formation energy or thermal conductivity was compared.", "properties": {"density": {"bar": "met", "least_change_taken_as_resolved": "12%"}, "Young's modulus": {"bar": "missed, with an error in a change of 21% (23% among films), against a bar of 11% and 64% for predicting no change", "least_change_taken_as_resolved": "26%"}, "refractive index": {"bar": "missed, with an error in a change of 4.1% among films, against a bar of 3.5% and 19% for predicting no change", "least_change_taken_as_resolved": "7%"}, "dielectric constant κ": {"bar": "missed, with an error in a change of 37% (45% among films), against a bar of 15% and 90% for predicting no change", "least_change_taken_as_resolved": "45%"}, "Tauc gap": {"bar": "missed, with an error in a change of 23%, against a bar of 9% and 39% for predicting no change", "least_change_taken_as_resolved": "26%"}, "mean bond length": {"bar": "missed, with an error in a change of 2.7% among films, against a bar of 2% and 22% for predicting no change", "least_change_taken_as_resolved": "4%"}, "mean coordination number": {"bar": "missed, with an error in a change of 13% (15% among films), against a bar of 10% and 69% for predicting no change", "least_change_taken_as_resolved": "17%"}}}, "atoms_in_the_cell": {"Ca": 7, "N": 38, "O": 20, "Si": 35}, "density_g_per_cm3": 2.881, "youngs_modulus_gpa": 163.539, "mean_coordination": 4.381, "mean_bond_length_angstrom": 1.879, "formation_energy_ev_per_atom": -1.743, "static_dielectric_constant": 7.804, "refractive_index": 1.87, "tauc_gap_ev": 5.006, "bulk_modulus_gpa": 112.557, "shear_modulus_gpa": 65.008, "electronic_dielectric_constant": 3.41, "hse06_gap_between_levels_at_gamma_ev": 4.175, "failures": [], "structure_from_the_learned_potential": {"cubic_cell_side_angstrom": 10.697, "positions_angstrom": {"Ca": [[5.847, 4.498, 4.995], [1.151, 0.634, 0.845], [2.157, 10.085, 4.772], [0.902, 5.226, 1.0], [0.61, 2.561, 5.833], [5.724, 1.619, 10.588], [4.648, 4.257, 8.855]], "N": [[7.429, 7.227, 5.959], [3.621, 7.993, 9.13], [7.158, 0.258, 7.293], [6.64, 7.806, 0.391], [2.37, 4.32, 10.253], [5.495, 6.206, 2.297], [2.383, 10.211, 8.897], [0.869, 2.231, 9.104], [2.699, 2.245, 1.717], [7.753, 4.572, 7.02], [3.531, 1.962, 9.647], [4.608, 7.234, 4.726], [6.459, 2.718, 8.54], [8.739, 7.313, 1.982], [9.338, 6.734, 7.47], [7.037, 8.092, 3.523], [8.972, 3.279, 9.772], [4.75, 3.49, 3.269], [5.118, 10.089, 10.27], [9.271, 6.974, 10.141], [5.375, 8.548, 7.003], [7.866, 9.19, 9.221], [6.549, 6.514, 8.663], [3.084, 5.564, 2.611], [9.196, 2.547, 7.359], [2.428, 5.79, 5.291], [9.422, 3.406, 4.646], [4.165, 3.533, 6.313], [1.731, 4.177, 7.372], [4.075, 6.135, 7.207], [7.649, 10.625, 0.571], [6.18, 9.753, 5.051], [9.5, 0.407, 9.007], [4.926, 0.945, 6.747], [7.435, 2.582, 1.322], [2.427, 8.453, 6.46], [0.812, 7.427, 1.294], [0.927, 9.868, 2.735]], "O": [[7.444, 5.159, 0.205], [10.059, 9.394, 0.412], [9.269, 9.367, 6.773], [4.639, 3.914, 0.607], [3.1, 8.234, 2.836], [0.849, 7.787, 8.652], [0.262, 0.671, 4.726], [8.376, 5.611, 3.83], [9.493, 4.245, 1.77], [8.927, 9.888, 3.93], [9.771, 7.638, 4.771], [2.629, 9.487, 0.699], [9.595, 0.972, 2.241], [2.05, 3.445, 4.058], [0.389, 5.248, 3.4], [0.187, 5.193, 9.265], [2.382, 1.407, 6.95], [3.396, 1.429, 4.518], [6.96, 0.483, 2.97], [7.016, 2.507, 5.765]], "Si": [[4.604, 4.67, 2.098], [1.354, 4.024, 8.958], [10.358, 6.683, 8.83], [5.778, 10.162, 6.649], [9.572, 4.524, 3.435], [8.454, 10.174, 7.937], [2.218, 8.586, 8.135], [6.607, 9.422, 10.443], [1.769, 8.663, 1.885], [6.021, 8.057, 5.324], [3.313, 2.594, 3.276], [9.905, 2.052, 8.851], [3.586, 9.495, 10.025], [8.909, 10.12, 10.261], [8.651, 7.229, 3.661], [3.734, 1.926, 6.104], [1.97, 5.067, 3.857], [7.972, 3.447, 8.376], [3.157, 3.015, 0.261], [8.48, 3.289, 5.985], [7.306, 9.866, 3.83], [4.915, 7.363, 8.145], [3.311, 7.132, 5.925], [6.385, 1.762, 7.144], [6.877, 7.271, 1.971], [7.533, 6.655, 10.132], [3.028, 4.773, 6.577], [10.305, 10.677, 3.436], [4.066, 6.931, 3.101], [9.079, 7.858, 6.233], [9.942, 7.764, 0.843], [2.358, 1.242, 8.648], [7.67, 6.218, 7.328], [8.322, 3.785, 0.638], [7.961, 1.106, 1.822]]}}, "structure_relaxed_by_dft": {"cubic_cell_side_angstrom": 10.684, "positions_angstrom": {"Ca": [[5.868, 4.461, 4.954], [1.147, 0.636, 0.84], [2.154, 10.084, 4.773], [0.928, 5.22, 1.002], [0.619, 2.562, 5.824], [5.728, 1.62, 10.584], [4.642, 4.268, 8.854]], "N": [[7.434, 7.222, 5.942], [3.622, 7.99, 9.118], [7.148, 0.264, 7.299], [6.635, 7.806, 0.402], [2.39, 4.32, 10.227], [5.487, 6.187, 2.298], [2.375, 10.198, 8.893], [0.88, 2.243, 9.086], [2.673, 2.25, 1.715], [7.741, 4.559, 7.003], [3.532, 1.941, 9.648], [4.6, 7.225, 4.716], [6.442, 2.725, 8.542], [8.726, 7.319, 1.999], [9.33, 6.719, 7.462], [7.015, 8.073, 3.534], [8.962, 3.272, 9.766], [4.732, 3.477, 3.263], [5.111, 10.085, 10.262], [9.26, 6.969, 10.134], [5.377, 8.53, 6.988], [7.859, 9.187, 9.213], [6.536, 6.502, 8.649], [3.071, 5.551, 2.592], [9.188, 2.548, 7.355], [2.418, 5.79, 5.281], [9.42, 3.379, 4.633], [4.172, 3.523, 6.293], [1.738, 4.167, 7.353], [4.066, 6.128, 7.19], [7.639, 10.645, 0.557], [6.172, 9.749, 5.045], [9.508, 0.405, 8.992], [4.911, 0.936, 6.746], [7.413, 2.606, 1.354], [2.422, 8.455, 6.454], [0.816, 7.416, 1.293], [0.928, 9.868, 2.732]], "O": [[7.44, 5.161, 0.209], [10.041, 9.384, 0.425], [9.267, 9.359, 6.759], [4.64, 3.884, 0.603], [3.08, 8.214, 2.85], [0.844, 7.791, 8.65], [0.263, 0.674, 4.728], [8.348, 5.58, 3.82], [9.499, 4.23, 1.759], [8.913, 9.88, 3.926], [9.78, 7.622, 4.761], [2.629, 9.487, 0.708], [9.585, 0.977, 2.235], [2.043, 3.446, 4.06], [0.376, 5.246, 3.394], [0.206, 5.201, 9.254], [2.373, 1.396, 6.941], [3.376, 1.422, 4.509], [6.939, 0.483, 2.957], [7.002, 2.492, 5.755]], "Si": [[4.597, 4.659, 2.09], [1.359, 4.031, 8.938], [10.342, 6.685, 8.825], [5.775, 10.146, 6.642], [9.558, 4.502, 3.424], [8.449, 10.164, 7.927], [2.211, 8.578, 8.128], [6.601, 9.418, 10.434], [1.763, 8.654, 1.885], [6.021, 8.045, 5.29], [3.297, 2.587, 3.269], [9.903, 2.054, 8.842], [3.582, 9.485, 10.018], [8.903, 10.117, 10.248], [8.631, 7.205, 3.676], [3.727, 1.915, 6.095], [1.958, 5.071, 3.849], [7.957, 3.444, 8.369], [3.152, 3.003, 0.258], [8.473, 3.27, 5.972], [7.289, 9.86, 3.824], [4.908, 7.353, 8.131], [3.302, 7.133, 5.913], [6.361, 1.764, 7.149], [6.871, 7.25, 1.974], [7.521, 6.658, 10.118], [3.036, 4.766, 6.559], [10.288, 10.67, 3.433], [4.055, 6.913, 3.098], [9.082, 7.843, 6.227], [9.928, 7.75, 0.853], [2.353, 1.238, 8.645], [7.661, 6.204, 7.311], [8.309, 3.785, 0.637], [7.946, 1.119, 1.822]]}}, "run_times": ["melt and quench on the learned potential PET-MAD-S 1.6 (with VASP's single points, to correct its pressure), 6 runs (98 to 102 atoms): 2,700 to 7,449 s each on 4 vCPUs (AMD EPYC, Intel Xeon).", "r²SCAN+rVV10 relaxation in VASP, 6 runs (98 to 102 atoms): 223 to 643 s each on 16 vCPUs (AMD EPYC, Intel Xeon).", "r²SCAN response to a field in VASP, 4 runs (98 to 102 atoms): 677 to 1,265 s each on 16 vCPUs (AMD EPYC, Intel Xeon).", "r²SCAN+rVV10 force constants in VASP, 4 runs (98 to 102 atoms): 488 to 592 s each on 16 vCPUs (AMD EPYC, Intel Xeon).", "r²SCAN+rVV10 elastic constants in VASP, 6 runs (98 to 102 atoms): 492 to 948 s each on 16 vCPUs (AMD EPYC, Intel Xeon).", "HSE06 levels in VASP, 4 runs (98 to 102 atoms): 103 to 168 s each on 16 vCPUs (AMD EPYC, Intel Xeon).", "r²SCAN optical spectrum in VASP, 4 runs (98 to 102 atoms): 496 to 643 s each on 16 vCPUs (AMD EPYC, Intel Xeon)."]}